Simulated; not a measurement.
{"material": "amorphous Si₀.₉Sc₀.₁O₁.₉₅ on monolayer WS₂", "family": "amorphous insulators on monolayer channels", "design": {"channel": "WS2", "host": "Si", "guest": "Sc", "share": 0.1, "nitrogen": 0}, "what": "one cell of amorphous Si₀.₉Sc₀.₁O₁.₉₅", "formula": "Sc4O76Si35", "method": "Quenched from the melt with the learned potential PET-MAD, which also gave the vibrations, and relaxed with its cell in r²SCAN (our DFT code). The gap with vibrations is from one snapshot, so its difference from the gap at rest is noisy. A gap is at Γ. It passes over one filled level for every 20 anions, and up to as many empty ones that are spread over fewer than ten atoms. The optical permittivity is from r²SCAN in VASP.", "check_against_measurements": {"summary": "This method failed its check, against 20 barriers for holes by photoemission on MoS₂ and WS₂ of one or more layers. A change of insulator was 1.31 eV off (root mean square), where 0.5 was allowed and predicting no change gives 1.28. The values were 1.0 eV off, and the worst, one each of TiO₂ and ZnO, 2.5 eV. Three changes of channel on silica were 0.95 eV off, against 0.57. Six conduction edges by internal photoemission were from 0.4 eV too low to 1.4 eV too high. These figures are from before hydrogen was tethered to the anions in the melt. The channel's gap, which the barrier for electrons subtracts, is unchecked, as are the density, the permittivity and the bonds.", "properties": {}}, "caveats": ["By our own rule, a cell is partly crystallised if its cations' strongest Bragg peak is over half a perfect crystal's. Glassy ones have 0.15 to 0.4 of it, and some lie between.", "The hybrid's gaps of these glasses can miss those of real films by about 2 eV either way. Silica's is 9.9 eV against a measured 8.9 (Afanas'ev and Stesmans, 2000)."], "quench_ps": 13.8, "partly_crystallised": false, "density_g_cm3": 2.183, "optical_permittivity_zz": 2.136, "gap_ev": {"r2scan": 5.804, "hse06": 7.571, "dielectric_dependent_pbe0": 9.561, "dielectric_dependent_pbe0_with_vibrations": 9.28}, "cations": {"Sc": {"anions_around": 4.5, "median_bond_angstrom": 1.963}, "Si": {"anions_around": 4.0, "median_bond_angstrom": 1.619}}, "largest_force_left_ev_angstrom": 0.034, "structure_from_learned_potential": {"lattice_angstrom": [[12.159, 0.0, 0.0], [0.0, 12.159, 0.0], [0.0, 0.0, 12.159]], "sites_fractional": [["O", 0.0411, 0.85, 0.845], ["O", 0.9848, 0.2384, 0.7264], ["O", 0.6072, 0.5717, 0.8811], ["O", 0.1027, 0.1608, 0.8878], ["Si", 0.328, 0.988, 0.0919], ["Si", 0.5916, 0.0536, 0.5656], ["Si", 0.5471, 0.4625, 0.6345], ["Si", 0.2492, 0.4948, 0.464], ["O", 0.304, 0.3412, 0.2274], ["O", 0.8069, 0.6959, 0.8427], ["O", 0.0099, 0.0902, 0.2327], ["Si", 0.5744, 0.9825, 0.1432], ["O", 0.2608, 0.7982, 0.4789], ["O", 0.7451, 0.4094, 0.9057], ["Si", 0.6269, 0.442, 0.8607], ["Si", 0.7207, 0.1547, 0.0665], ["Si", 0.3476, 0.7088, 0.5223], ["O", 0.6206, 0.5522, 0.5717], ["O", 0.808, 0.5536, 0.2178], ["Si", 0.0018, 0.3539, 0.7907], ["O", 0.5332, 0.0271, 0.4447], ["Si", 0.7697, 0.1341, 0.4394], ["O", 0.4571, 0.9429, 0.0982], ["Si", 0.539, 0.6812, 0.9079], ["O", 0.1969, 0.3031, 0.0358], ["O", 0.4396, 0.6539, 0.9928], ["Si", 0.3066, 0.2826, 0.3458], ["O", 0.6231, 0.2469, 0.0752], ["O", 0.4444, 0.5216, 0.6931], ["O", 0.4927, 0.3728, 0.5537], ["O", 0.6508, 0.8835, 0.1911], ["O", 0.8255, 0.6195, 0.6305], ["O", 0.791, 0.7738, 0.0571], ["Si", 0.8608, 0.3581, 0.4403], ["O", 0.4698, 0.754, 0.5314], ["O", 0.559, 0.9702, 0.6579], ["O", 0.9971, 0.4484, 0.2291], ["O", 0.2949, 0.995, 0.5684], ["O", 0.8324, 0.0516, 0.3575], ["Si", 0.184, 0.2662, 0.9083], ["Si", 0.5446, 0.1252, 0.3557], ["Si", 0.2858, 0.0968, 0.6522], ["O", 0.4406, 0.2208, 0.3945], ["Si", 0.029, 0.4981, 0.3502], ["O", 0.3131, 0.3804, 0.4339], ["O", 0.1984, 0.4851, 0.5839], ["O", 0.1571, 0.1124, 0.6861], ["O", 0.6241, 0.7816, 0.9274], ["Si", 0.3783, 0.6218, 0.7455], ["O", 0.8007, 0.1465, 0.1712], ["Si", 0.3199, 0.5888, 0.9822], ["Si", 0.5196, 0.2647, 0.9937], ["O", 0.7874, 0.433, 0.5215], ["O", 0.532, 0.3787, 0.9276], ["O", 0.9604, 0.6141, 0.359], ["O", 0.6843, 0.768, 0.6801], ["O", 0.3371, 0.595, 0.4544], ["O", 0.4693, 0.7124, 0.7929], ["Si", 0.7612, 0.7883, 0.9287], ["Sc", 0.1564, 0.0611, 0.2975], ["O", 0.3337, 0.2097, 0.5937], ["Si", 0.8303, 0.3321, 0.9699], ["O", 0.9866, 0.4611, 0.7205], ["Si", 0.7497, 0.5594, 0.5378], ["O", 0.8237, 0.9016, 0.8863], ["O", 0.8173, 0.3626, 0.3131], ["O", 0.7552, 0.6246, 0.4225], ["O", 0.6543, 0.0396, 0.0504], ["Si", 0.3753, 0.1271, 0.8765], ["O", 0.1342, 0.9628, 0.4254], ["O", 0.6203, 0.4093, 0.7321], ["O", 0.3082, 0.6813, 0.6518], ["Si", 0.7781, 0.8413, 0.1726], ["Si", 0.926, 0.9057, 0.798], ["O", 0.7234, 0.0654, 0.5441], ["O", 0.5415, 0.0786, 0.2336], ["Sc", 0.1347, 0.5257, 0.7224], ["O", 0.1357, 0.3656, 0.8289], ["O", 0.2146, 0.6561, 0.0179], ["O", 0.9459, 0.3478, 0.9105], ["O", 0.8397, 0.374, 0.0949], ["Si", 0.8043, 0.7252, 0.7089], ["Si", 0.1335, 0.7997, 0.7467], ["Si", 0.8348, 0.64, 0.3174], ["Sc", 0.1706, 0.8029, 0.9707], ["Si", 0.1999, 0.9085, 0.5239], ["Si", 0.0515, 0.1296, 0.7656], ["O", 0.6596, 0.1881, 0.379], ["O", 0.9635, 0.03, 0.7686], ["O", 0.1314, 0.8736, 0.636], ["O", 0.9844, 0.4089, 0.4406], ["Si", 0.3077, 0.3506, 0.0951], ["O", 0.2878, 0.0554, 0.1968], ["O", 0.5006, 0.1642, 0.9066], ["Si", 0.8647, 0.4323, 0.2093], ["O", 0.8503, 0.232, 0.4791], ["O", 0.545, 0.1766, 0.5909], ["O", 0.324, 0.057, 0.9753], ["O", 0.8146, 0.7615, 0.2715], ["O", 0.3286, 0.474, 0.0493], ["Sc", 0.5383, 0.8146, 0.6614], ["O", 0.8637, 0.9422, 0.1705], ["O", 0.8913, 0.828, 0.6946], ["O", 0.1578, 0.5152, 0.3679], ["O", 0.7952, 0.2025, 0.9656], ["Si", 0.8836, 0.0594, 0.233], ["O", 0.3053, 0.2411, 0.8615], ["O", 0.2164, 0.1942, 0.3672], ["Si", 0.4482, 0.2499, 0.5401], ["O", 0.2455, 0.8864, 0.076], ["O", 0.2397, 0.8114, 0.8259], ["O", 0.4116, 0.2736, 0.0681], ["O", 0.3614, 0.0672, 0.7589], ["O", 0.3045, 0.5687, 0.8444], ["O", 0.0924, 0.6768, 0.7293]]}, "structure_after_r2scan": {"lattice_angstrom": [[12.143, -0.192, -0.09], [-0.192, 12.399, 0.081], [-0.09, 0.081, 12.024]], "sites_fractional": [["O", 0.0406, 0.8424, 0.8413], ["O", 0.9888, 0.2298, 0.7218], ["O", 0.6098, 0.5737, 0.8781], ["O", 0.1055, 0.1567, 0.8863], ["Si", 0.3259, 0.9867, 0.0925], ["Si", 0.5975, 0.0602, 0.5754], ["Si", 0.542, 0.4629, 0.6331], ["Si", 0.2497, 0.497, 0.4596], ["O", 0.3049, 0.3425, 0.2283], ["O", 0.8075, 0.6978, 0.8465], ["O", 0.0113, 0.0909, 0.2341], ["Si", 0.5712, 0.9826, 0.1485], ["O", 0.2588, 0.7971, 0.4752], ["O", 0.7524, 0.4172, 0.897], ["Si", 0.6296, 0.4465, 0.863], ["Si", 0.7168, 0.1588, 0.0716], ["Si", 0.3445, 0.7101, 0.5205], ["O", 0.6198, 0.5466, 0.5658], ["O", 0.8079, 0.5584, 0.2101], ["Si", 0.0023, 0.3436, 0.7864], ["O", 0.5328, 0.0346, 0.4553], ["Si", 0.7728, 0.1415, 0.4414], ["O", 0.4533, 0.9421, 0.1014], ["Si", 0.5405, 0.678, 0.9043], ["O", 0.1979, 0.2981, 0.0349], ["O", 0.4435, 0.6479, 0.9912], ["Si", 0.3076, 0.2861, 0.3489], ["O", 0.6204, 0.2453, 0.0905], ["O", 0.4399, 0.5244, 0.6836], ["O", 0.4892, 0.369, 0.5562], ["O", 0.6461, 0.8836, 0.1942], ["O", 0.8217, 0.6179, 0.6344], ["O", 0.7877, 0.7813, 0.0598], ["Si", 0.8604, 0.3658, 0.4397], ["O", 0.4661, 0.7594, 0.5353], ["O", 0.5697, 0.9732, 0.6673], ["O", 0.9945, 0.4561, 0.2237], ["O", 0.2959, 0.9868, 0.575], ["O", 0.833, 0.0595, 0.3618], ["Si", 0.186, 0.263, 0.906], ["Si", 0.5445, 0.1273, 0.3602], ["Si", 0.2879, 0.0904, 0.6534], ["O", 0.4441, 0.2226, 0.3977], ["Si", 0.0296, 0.5066, 0.3445], ["O", 0.3114, 0.3851, 0.4328], ["O", 0.1959, 0.4857, 0.579], ["O", 0.1598, 0.1064, 0.6841], ["O", 0.6243, 0.7804, 0.9232], ["Si", 0.3762, 0.619, 0.7402], ["O", 0.8062, 0.1506, 0.1706], ["Si", 0.3218, 0.5843, 0.9802], ["Si", 0.522, 0.2691, 0.0023], ["O", 0.7882, 0.4321, 0.5255], ["O", 0.5423, 0.384, 0.9414], ["O", 0.9645, 0.6205, 0.3501], ["O", 0.6801, 0.7605, 0.6811], ["O", 0.3379, 0.5984, 0.4523], ["O", 0.4687, 0.7086, 0.7889], ["Si", 0.7614, 0.7899, 0.9285], ["Sc", 0.1578, 0.0624, 0.2994], ["O", 0.3371, 0.2007, 0.5916], ["Si", 0.8281, 0.3347, 0.9653], ["O", 0.9851, 0.4487, 0.7144], ["Si", 0.7502, 0.5552, 0.538], ["O", 0.8265, 0.8999, 0.883], ["O", 0.8132, 0.3729, 0.3117], ["O", 0.761, 0.6171, 0.4199], ["O", 0.6507, 0.0435, 0.0566], ["Si", 0.3778, 0.1323, 0.8794], ["O", 0.1356, 0.9608, 0.4249], ["O", 0.6105, 0.4117, 0.7356], ["O", 0.3017, 0.6781, 0.6491], ["Si", 0.7728, 0.8447, 0.1766], ["Si", 0.928, 0.9008, 0.7941], ["O", 0.7283, 0.0758, 0.5501], ["O", 0.5398, 0.0737, 0.2409], ["Sc", 0.13, 0.5225, 0.7168], ["O", 0.136, 0.3602, 0.8266], ["O", 0.2204, 0.651, 0.0175], ["O", 0.9447, 0.3366, 0.9062], ["O", 0.8373, 0.3784, 0.0907], ["Si", 0.801, 0.7224, 0.7098], ["Si", 0.13, 0.7909, 0.744], ["Si", 0.8362, 0.6412, 0.3125], ["Sc", 0.171, 0.7928, 0.9692], ["Si", 0.2002, 0.9031, 0.523], ["Si", 0.0549, 0.1243, 0.7626], ["O", 0.6614, 0.1908, 0.3798], ["O", 0.9683, 0.023, 0.7649], ["O", 0.1277, 0.8632, 0.6315], ["O", 0.9834, 0.4209, 0.4385], ["Si", 0.3085, 0.3494, 0.0947], ["O", 0.2861, 0.0482, 0.1996], ["O", 0.5029, 0.1745, 0.9102], ["Si", 0.8615, 0.4392, 0.2045], ["O", 0.8549, 0.2405, 0.4762], ["O", 0.5511, 0.1796, 0.6011], ["O", 0.3268, 0.0632, 0.9801], ["O", 0.8103, 0.7618, 0.2729], ["O", 0.3287, 0.4703, 0.046], ["Sc", 0.5403, 0.8198, 0.664], ["O", 0.8567, 0.9471, 0.1786], ["O", 0.8879, 0.8253, 0.6906], ["O", 0.1597, 0.5201, 0.3605], ["O", 0.7799, 0.2104, 0.9638], ["Si", 0.8834, 0.0634, 0.2363], ["O", 0.3071, 0.2416, 0.8596], ["O", 0.2203, 0.1941, 0.3699], ["Si", 0.4532, 0.2452, 0.5445], ["O", 0.2418, 0.8873, 0.0684], ["O", 0.2382, 0.8039, 0.8232], ["O", 0.4115, 0.2757, 0.0715], ["O", 0.3646, 0.069, 0.7632], ["O", 0.3044, 0.5646, 0.8413], ["O", 0.086, 0.6692, 0.731]]}, "run_times": ["r²SCAN and HSE06 on the channel in our DFT code, 2 runs (3 to 12 atoms): 22 to 28 s each on 16 vCPUs (AMD EPYC, Intel Xeon).", "melt, quench and vibrations of the glass with PET-MAD, 6 runs (115 atoms): 929 to 3,135 s each on 4 vCPUs (AMD EPYC, Intel Xeon).", "r²SCAN relaxation of the glass in our DFT code, 6 runs (115 atoms): 183 to 496 s each on 16 vCPUs (AMD EPYC, Intel Xeon).", "levels of the glass in our DFT code, once with HSE06 and twice with dielectric-dependent PBE0, 6 runs (115 atoms): 244 to 432 s each on 16 vCPUs (AMD EPYC, Intel Xeon).", "melt and quench of the film with PET-MAD, 16 runs (139 atoms): 1,006 to 2,471 s each on 4 vCPUs (AMD EPYC, Intel Xeon).", "relaxation of the sheet on the film with PET-MAD and D3, 16 runs (175 atoms): 314 to 818 s each on 4 vCPUs (AMD EPYC, Intel Xeon).", "r²SCAN+rVV10 relaxation of the stack in our DFT code, 16 runs (175 atoms): 59 to 220 s each on 16 vCPUs (AMD EPYC, Intel Xeon)."]}